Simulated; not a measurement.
{"formula": "NaSrBeF5", "space_group": "C2/c", "property": "refractive index and optical absorption", "method": {"name": "r²SCAN by independent particles, moved to HSE06's gap, without excitons, local fields, phonons or spin–orbit coupling", "program": "dft", "known_error": "In our tests on 54 crystals with direct gaps over 1.2 eV, it missed the refractive index measured below the gap by 3% on average, while Abbe numbers were about a quarter too high, and absorption near the edge was often only half the measured."}, "notes": ["The onsets rest on HSE06's gap, which is too narrow in such halides, and leave out excitons, which lower a real edge and so take back part of that error. In our tests on five, that gap lay from 1.5 eV under the measured edge of absorption to 0.3 above it.", "The remaining notes are on the crystal's structure and ground state.", "The gap of a halide in r²SCAN is typically 25 to 35% too narrow, by our tests."], "values": {"refractive_index_at_long_wavelengths": 1.38, "electronic_permittivity": 1.92, "refractive_index_at_589_nm": 1.39, "refractive_index_at_589_nm_by_polarisation": {"along c": 1.38, "perpendicular to the bc plane": 1.39, "along b": 1.4}, "birefringence_at_long_wavelengths": 0.025, "birefringence_at_589_nm": 0.025, "abbe_number": 110, "onset_of_direct_absorption_at_1_per_μm_eV": 8.69, "onset_above_band_gap_eV": 0.12, "onset_of_direct_absorption_at_10_per_μm_eV": 10.17, "direct_absorption_at_589_nm_per_μm": 0, "efficiency_of_an_ideal_solar_cell_0.5_μm_thick_by_direct_absorption_percent": 0.0}, "structure": {"cell": {"a": 6.775, "b": 9.474, "c": 6.956, "beta": 106.33}, "sites": [["Na", "4a", 0, 0, 0], ["Sr", "4e", 0, 0.3536, 0.25], ["Be", "4e", 0, 0.6934, 0.25], ["F", "4e", 0, 0.1147, 0.25], ["F", "8f", 0.126, 0.4076, 0.9209], ["F", "8f", 0.1325, 0.2116, 0.655]], "relaxed_in": "r²SCAN", "starting_structure": "a calculated one from the Alexandria database"}, "ground_state": {"method": "r²SCAN", "program": "dft", "energy_above_hull_meV_per_atom": 76, "magnetic_order": "none"}, "notes_on_the_results": {"notes": ["Every transition is moved up by 1.37 eV, which makes the least direct gap 8.57 eV, as in HSE06. That is also its band gap.", "The transition across r²SCAN's least direct gap, at Γ, is weak: its Kane energy 2|p|²/m is 0.91 eV, as a mean over polarisations. That is summed over the 2 transitions within about 0.03 eV of the lowest. The first transition at that point whose mean Kane energy is 1 eV or more lies 1.54 eV higher.", "Some polarisation reaches 1 per μm at 8.58 eV, and at 8.87 eV all of them do, a spread of 0.28 eV. The first polarisation lies nearly perpendicular to the bc plane and the last along b, 90° apart.", "Up to 16 eV, the mean ε₂, smoothed by 0.1 eV, has a peak of 1.7 at 14.2 eV."]}, "run_times": {"this_property": ["HSE06 single point with band energies (16 atoms, 24 k-points, bands at 2 k-points): 14 s on 16 vCPUs (Intel Xeon).", "r²SCAN single point with independent-particle optics (16 atoms, 84 k-points, 120 bands, k·p interpolation between the k-points): 86 s on 4 vCPUs (Intel Xeon).", "r²SCAN single point with independent-particle optics (16 atoms, 84 k-points, 1 k-point for the optics, 46 empty bands): 28 s on 4 vCPUs (Intel Xeon).", "Together these used 11 vCPU-minutes."]}}